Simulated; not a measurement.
{"formula": "ZnAl", "space_group": "P4/nmm", "property": "orbital make-up of the electronic states", "method": {"name": "r²SCAN, with Löwdin's projections of the states", "program": "our DFT code", "known_error": "In our tests on 61 crystals, our DFT code and VASP agreed within 0.05 eV on a centre and 1 point on a share nine times in ten, but another choice of orbitals often changes a share by 10 to 60% of itself, and typically moves a centre by 0.1 eV, or by 0.3 for an early metal's d and 0.7 for a metal's p."}, "notes": ["Our DFT code projects the states on free atoms' orbitals, made orthogonal by Löwdin's method, and our own script averages over energy, so counts and shares are approximate.", "A shell's centre is the mean energy of the middle 80% of its filled states, over all its element's atoms, and its marks are the means around their 10% and 90% points. Its count includes its share of the bonds, so a formally empty shell has one too.", "In our tests against measurement (in arXiv:1505.05245 and arXiv:2007.11150), r²SCAN put the d states of Zn and Cd 1.6 to 3.2 eV too high.", "Energies are from the Fermi level, and states are counted down to −17 eV. A shell may have gaps between its marks, so its centre is a mean and needn't be a level. Weight in a distant band can pull a mark far out, and the centre too.", "Densities of states are of both spins, and are converged to about 5%, except beside narrow peaks and in dips. Those at the Fermi level are averaged over about 0.1 eV, so beside a steep edge they take in its tail."], "caution": "Some of these results are doubtful; see the notes after them.", "values": {"filled_shells": {"Zn 3d": {"electrons_per_atom": 10.0, "centre_eV": -7.92, "lower_mark_eV": -8.5, "upper_mark_eV": -7.4}, "Al 3p": {"electrons_per_atom": 2.5, "centre_eV": -4.54, "lower_mark_eV": -9.1, "upper_mark_eV": -0.9}}, "states_at_the_fermi_level_per_eV_per_atom": 0.27, "mean_states_per_eV_per_atom_in_ranges_from_the_fermi_level": {"−1.5 to 0 eV": 0.31, "−0.3 to 0 eV": 0.3, "0 to 0.3 eV": 0.27, "0 to 1.5 eV": 0.3}, "shares_at_the_fermi_level_percent": {"Al 3p": 44, "Zn 3d": 2, "the rest": 54}, "states_at_the_fermi_level_per_eV_per_atom_of_its_element": {"Zn 3d": 0.009, "Al 3p": 0.24}}, "structure": {"origin_choice": 2, "cell": {"a": 2.792, "c": 7.773}, "sites": [["Zn", "2c", 0.25, 0.25, 0.1188], ["Al", "2c", 0.25, 0.25, 0.6326]], "relaxed_in": "r²SCAN", "starting_structure": "a calculated one from the Alexandria database"}, "ground_state": {"method": "r²SCAN", "program": "our DFT code", "energy_above_hull_meV_per_atom": 22, "magnetic_order": "none"}, "notes_on_the_results": {"notes": ["Within 1.5 eV of the Fermi level the density of states, per eV and atom and averaged over about 0.1 eV, is highest (0.35) at the upper end of that range. Within 1.5 eV of the Fermi level it is lowest (0.27) at +0.10 eV.", "The rest of the states lies in shells that aren't named, such as most elements' outer s, or in no orbital, as between the atoms. At the Fermi level it is so large that the named shells are a poor description. Most metals' empty p shells aren't projected on, so their neighbours' counts and shares take in part of that weight."]}, "run_times": {"this_property": ["Our DFT code, r²SCAN single point with density of states (4 atoms, 845 k-points, 4,761-point k-mesh for the density of states): 11 s on 4 vCPUs (AMD EPYC)."]}}